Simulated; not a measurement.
{"formula": "Y2CoF8", "space_group": "C2/m", "property": "phonon spectrum", "method": {"name": "harmonic phonons by finite displacements in r²SCAN+U", "program": "Our DFT code for the forces and phonopy 4.13 for the interpolation, with our own scripts for the force constants and sums", "known_error": "In our tests of r²SCAN, 11 of 136 crystals with a measured structure had an imaginary mode, and in 7 crystals whose lowest mode was at 20i to 73i cm⁻¹, VASP's lay within 9 cm⁻¹ of it."}, "notes": ["The force constants are from frozen waves at 6 distinct wavevectors, on a superlattice that is at least 9 Å across.", "The LO–TO splitting is from Born charges and ε∞ found by perturbation theory in our DFT code with PBEsol+U, on the crystal as relaxed in PBEsol+U, with a U of 3.32 eV on Co, so the longitudinal modes and the highest frequency are less sure than the rest.", "The optical frequencies at Γ are without the shift of the longitudinal modes.", "The zone's boundary is listed only where a wave doubles the cell.", "The dispersion's lines are in the reciprocal axes of the conventional cell, and run from Γ up to the wave that doubles the primitive cell. A point with * is interpolated, which is least sure for the lowest branches, and can make a real mode imaginary. At ζ = 0 the longitudinal modes have their shift for that direction. On a superlattice under 10 Å across, a low mode with * can be off by half or more, as one was in our test of HfVGe.", "A negative frequency is an imaginary one.", "Wavevectors q are in the reciprocal axes of the conventional cell.", "The remaining notes are on the crystal's structure and ground state.", "In our tests on five chlorides and bromides, the gap in r²SCAN with a U was up to 1.5 eV too narrow. We have tested no fluoride, whose gap may be several eV too narrow.", "r²SCAN+U can choose the wrong magnetic order, or give one to a crystal that really has none."], "caution": "Some of these results are doubtful; see the notes after them.", "values": {"has_imaginary_modes": true, "most_imaginary_frequency_cm-1": -54, "most_imaginary_at": "q = (0, 0, 1/2)", "highest_frequency_cm-1": 649, "optical_frequencies_at_gamma_cm-1": [106, 110, 122, 128, 128, 150, 163, 183, 184, 218, 218, 221, 238, 248, 254, 257, 280, 281, 294, 294, 307, 336, 343, 343, 377, 412, 446, 447, 558, 579], "highest_longitudinal_frequency_at_gamma_cm-1": 649, "frequencies_at_zone_boundary_cm-1": {"q = (0, 0, 1/2)": [-54, 84, 105, 108, 127, 129, 134, 138, 145, 163, 169, 190, 199, 214, 224, 233, 253, 257, 261, 275, 279, 310, 313, 328, 336, 350, 352, 400, 416, 439, 492, 568, 582], "q = (1/2, 1/2, 1/2)": [24, 64, 85, 104, 109, 141, 151, 157, 159, 178, 185, 192, 195, 208, 220, 223, 235, 237, 271, 285, 286, 310, 319, 326, 340, 351, 360, 392, 421, 465, 466, 562, 589], "q = (1, 0, 1/2)": [28, 59, 63, 83, 99, 151, 153, 154, 170, 182, 188, 195, 199, 202, 202, 235, 239, 247, 270, 292, 295, 295, 314, 325, 353, 355, 371, 374, 414, 429, 492, 565, 579], "q = (1, 0, 0)": [60, 87, 105, 108, 117, 118, 119, 148, 151, 161, 167, 180, 186, 194, 198, 207, 245, 254, 279, 290, 303, 315, 319, 321, 331, 347, 353, 373, 436, 476, 478, 577, 586], "q = (1/2, 1/2, 0)": [73, 91, 102, 106, 115, 124, 128, 138, 150, 164, 169, 183, 191, 198, 206, 230, 238, 258, 264, 292, 299, 309, 313, 324, 330, 334, 341, 430, 432, 457, 481, 579, 587]}, "dispersion_cm-1": {"(ζ, 0, 0)": {"ζ = 0": [0, 0, 0, 106, 110, 122, 128, 128, 151, 163, 183, 184, 218, 218, 227, 238, 248, 257, 272, 280, 281, 294, 307, 336, 340, 343, 370, 377, 412, 446, 479, 579, 619], "ζ = 1/2*": [46, 70, 97, 105, 113, 132, 133, 141, 142, 156, 162, 171, 187, 194, 216, 219, 255, 257, 284, 298, 301, 304, 313, 327, 333, 338, 363, 370, 426, 459, 480, 575, 607], "ζ = 1": [60, 87, 105, 108, 117, 118, 119, 148, 151, 161, 167, 180, 186, 194, 198, 207, 245, 254, 279, 290, 303, 315, 319, 321, 331, 347, 353, 373, 436, 476, 478, 577, 586]}, "(0, ζ, 0)": {"ζ = 0": [0, 0, 0, 106, 114, 122, 128, 128, 150, 183, 184, 194, 218, 221, 226, 245, 248, 254, 257, 281, 287, 293, 294, 307, 336, 343, 343, 412, 446, 447, 523, 558, 579], "ζ = 1/2*": [36, 70, 101, 109, 120, 122, 127, 144, 146, 174, 185, 186, 191, 202, 216, 219, 250, 261, 265, 281, 283, 303, 312, 315, 333, 342, 343, 428, 441, 448, 507, 567, 582], "ζ = 1": [60, 87, 105, 108, 117, 118, 119, 148, 151, 161, 167, 180, 186, 194, 198, 207, 245, 254, 279, 290, 303, 315, 319, 321, 331, 347, 353, 373, 436, 476, 478, 577, 586]}, "(0, 0, ζ)": {"ζ = 0": [0, 0, 0, 106, 110, 122, 128, 128, 163, 164, 183, 207, 218, 218, 238, 247, 248, 255, 257, 280, 281, 294, 307, 328, 336, 343, 377, 407, 412, 446, 458, 579, 582], "ζ = 1/4*": [46, 66, 73, 85, 109, 117, 136, 137, 158, 175, 178, 190, 196, 229, 231, 234, 250, 258, 262, 277, 278, 305, 313, 328, 334, 344, 361, 409, 421, 429, 482, 571, 584], "ζ = 1/2": [-54, 84, 105, 108, 127, 129, 134, 138, 145, 163, 169, 190, 199, 214, 224, 233, 253, 257, 261, 275, 279, 310, 313, 328, 336, 350, 352, 400, 416, 439, 492, 568, 582]}}, "density_of_states": {"bin_width_cm-1": 40, "percent_of_modes": [1, 4, 10, 12, 12, 11, 10, 11, 10, 3, 5, 3, 2, 0, 5, 0, 0], "percent_imaginary": 0.4}, "mean_frequency_cm-1": null, "zero_point_energy_meV_per_atom": null, "vibrational_entropy_J_per_K_mol_atoms": null, "isochoric_heat_capacity_J_per_K_mol_atoms": null}, "structure": {"cell": {"a": 9.498, "b": 7.041, "c": 4.569, "beta": 108.36}, "sites": [["Y", "4i", 0.3248, 0, 0.6161], ["Co", "2a", 0, 0, 0], ["F", "4i", 0.1326, 0, 0.7529], ["F", "4i", 0.4213, 0, 0.2024], ["F", "8j", 0.1504, 0.1927, 0.2656]], "relaxed_in": "r²SCAN+U (U = 2.3 eV on Co)", "starting_structure": "a calculated one from the Alexandria database"}, "ground_state": {"method": "r²SCAN+U", "program": "our DFT code", "energy_above_hull_meV_per_atom": 52, "magnetic_order": "ferromagnetic", "kind_of_order_is_decided_in_this_method": false}, "notes_on_the_results": {"notes": ["There are imaginary modes at 1 of the 6 wavevectors that were calculated. The lowest calculated mode is 54i cm⁻¹ at q = (0, 0, 1/2). It has 99% of its kinetic energy on F. F moves furthest. So the crystal would distort at 0 K, unless zero-point motion prevents it. Heat can make such a structure stable, which harmonic phonons can't show.", "The sums over the modes don't count as values, since they need every mode to be real. With every imaginary mode, which is 0.4% of all, taken as a real one of the same size, the sums over the zone give a mean frequency of 261 cm⁻¹, a zero-point energy of 48.5 meV per atom, and at 298 K an entropy of 25.1 and a heat capacity of 21.4 J/(K·mol of atoms). The lowest gap in the spectrum runs from 523 to 557 cm⁻¹.", "The forces are those of its calculated ferromagnetic order at 0 K.", "The remaining notes are on the crystal's structure and ground state.", "The magnetic order is undecided, since the lowest states are too close to rank with confidence.", "The gap depends on the order: in r²SCAN+U and on the same k-points, another state, with opposed spins and no net moment, has a gap that is 0.06 eV wider."]}, "run_times": {"this_property": ["Our DFT code, r²SCAN+U single point, 23 runs (11 atoms, 64 k-points, spin-polarised): 24 to 58 s each on 4 vCPUs (AMD EPYC), summing to 16 min.", "Our DFT code, r²SCAN+U single point, 69 runs (22 atoms, 32 k-points, spin-polarised): 21 to 54 s each on 16 vCPUs, summing to 37 min.", "Our DFT code, PBEsol+U single point, 5 runs (11 atoms, spin-polarised): from 7 s (32 k-points, light settings) to 22 s (256 k-points) on 4 vCPUs (AMD EPYC), summing to 55 s.", "Our DFT code, PBEsol+U search for the lowest filling of the orbitals, 2 runs (11 atoms, 24 k-points, spin-polarised, light settings): 6 to 22 s each on 4 vCPUs (AMD EPYC).", "Our DFT code, PBEsol+U relaxation (11 atoms, 75 k-points, spin-polarised, 5 steps): 8 s on 16 vCPUs (AMD EPYC).", "Our DFT code, PBEsol+U single point with band energies, 2 runs (11 atoms, 256 k-points, spin-polarised): 9 s (bands at 36 k-points) and 13 s (bands at 133 k-points) on 16 vCPUs (AMD EPYC).", "Our DFT code, PBEsol+U DFPT permittivity and Born charges with their ground state (11 atoms, 75 k-points, further k-points of its own for the field's response, spin-polarised): 36 s on 16 vCPUs (AMD EPYC).", "phonopy, phonon spectrum and thermal properties from given force constants (11 atoms): 4 s on 4 vCPUs (AMD EPYC).", "phonopy, phonon density of states from given force constants (11 atoms): 3 s on 4 vCPUs (AMD EPYC).", "phonopy, phonon dispersion from given force constants (11 atoms): 2 s on 4 vCPUs (AMD EPYC).", "Together these used 11 vCPU-hours."]}}